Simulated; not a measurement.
{"material": "amorphous Ba₀.₉Al₀.₁O₁.₀₅ on 4H-SiC", "family": "amorphous insulators on GaN and silicon carbide", "design": {"channel": "4H-SiC", "host": "Ba", "guest": "Al", "share": 0.1, "nitrogen": 0}, "what": "one periodic stack of amorphous Ba₀.₉Al₀.₁O₁.₀₅ and 4H-SiC(0001), with two interfaces", "formula": "Al4Ba37C120H24O55Si120", "method": "Quenched from the melt with the learned potential PET-MAD, and partly relaxed in r²SCAN with the channel's inner planes held. The barriers use this stack's line-up, HSE06 edges for the channel, and dielectric-dependent PBE0 edges for the vibrating glass. The channel is two mirrored halves, whose backs are capped with hydrogen and face each other across a gap.", "check_against_measurements": {"summary": "Barriers for holes were compared with 18 photoemission values from three groups, mostly of simple oxides on GaN. A change of insulator within one group's values was 0.63 eV off, against 1.03 eV for predicting no change, but among the metal oxides alone it was hardly better than predicting no change. Barriers for electrons failed the same check (1.6 eV off, no better than no change), and oxynitrides, the interface's own dipole and the other properties are unchecked.", "properties": {"barrier for holes": {"bar": "missed, with an error in a change of 0.63 eV, where 0.5 was allowed and predicting no change gives 1.03", "least_change_taken_as_resolved": "0.65 eV"}}, "failed": {"barrier for electrons": "an error in a change of 1.63 eV, against a bar of 0.50 and 1.60 for predicting no change"}}, "known_limit": "Against 12 measured cases on GaN and SiC, ten of this method's conduction edges were within about 0.8 eV, as often high as low. MgO's was about 3 eV too low, and that of an oxide of Al and Ti 1.5 eV too high. So a change in the barrier for electrons between insulators was no better than predicting none.", "caveats": ["By our own rule, a cell is partly crystallised if its cations' strongest Bragg peak is over half a perfect crystal's. Glassy ones have 0.15 to 0.4 of it, and some lie between.", "The hybrid's gaps of these glasses can miss those of real films by about 2 eV either way. Silica's is 9.9 eV against a measured 8.9 (Afanas'ev and Stesmans, 2000), and MgO's barriers on GaN are 2.3 eV for holes and 0.1 for electrons, against a measured 1.2 and 2.8 (Supardan and colleagues, 2019)."], "quench_ps": 13.8, "partly_crystallised": false, "strongest_bragg_peak_of_the_cations": 0.303, "barriers_ev": {"electrons": -0.33, "holes": 1.304}, "r2scan_gap_at_one_k_point_ev": 1.464, "largest_force_left_ev_angstrom": 0.139, "structure_from_learned_potential": {"lattice_angstrom": [[9.228, 5.328, 0.0], [-9.228, 5.328, 0.0], [0.0, 0.0, 53.43]], "sites_fractional": [["Si", 0.0103, 0.5032, 0.5145], ["Si", 0.1671, 0.8407, 0.515], ["Si", 0.9932, 0.0006, 0.5149], ["Si", 0.162, 0.3323, 0.5025], ["Si", 0.3318, 0.671, 0.503], ["Si", 0.3319, 0.1692, 0.5145], ["Si", 0.4911, 0.4962, 0.513], ["Si", 0.6623, 0.8297, 0.515], ["Si", 0.4997, 0.0068, 0.5144], ["Si", 0.6645, 0.3365, 0.5157], ["Si", 0.8364, 0.6673, 0.5161], ["Si", 0.8326, 0.1709, 0.5147], ["C", 0.1657, 0.6724, 0.5005], ["C", 0.3326, 0.0034, 0.5017], ["C", 0.1639, 0.166, 0.5009], ["C", 0.3301, 0.5018, 0.499], ["C", 0.5006, 0.8368, 0.5013], ["C", 0.498, 0.3343, 0.5016], ["C", 0.6647, 0.664, 0.5027], ["C", 0.8276, 0.0, 0.5024], ["C", 0.6667, 0.1708, 0.5021], ["C", 0.8381, 0.5012, 0.5033], ["C", 0.9987, 0.836, 0.5024], ["C", 0.9969, 0.3344, 0.5001], ["Si", 0.1648, 0.6682, 0.465], ["Si", 0.3335, 0.0013, 0.4665], ["Si", 0.166, 0.1645, 0.4651], ["Si", 0.3341, 0.5003, 0.4635], ["Si", 0.5018, 0.8358, 0.4652], ["Si", 0.5009, 0.3332, 0.4664], ["Si", 0.6679, 0.6663, 0.4668], ["Si", 0.8318, 0.9992, 0.4668], ["Si", 0.6663, 0.1677, 0.4667], ["Si", 0.8337, 0.5002, 0.4672], ["Si", 0.9991, 0.8337, 0.4669], ["Si", 0.9972, 0.3329, 0.4647], ["C", 0.1667, 0.5, 0.4541], ["C", 0.3333, 0.8333, 0.4541], ["C", 0.1667, 1.0, 0.4541], ["C", 0.3333, 0.3333, 0.4541], ["C", 0.5, 0.6667, 0.4541], ["C", 0.5, 0.1667, 0.4541], ["C", 0.6667, 0.5, 0.4541], ["C", 0.8333, 0.8333, 0.4541], ["C", 0.6667, 1.0, 0.4541], ["C", 0.8333, 0.3333, 0.4541], ["C", 0.0, 0.6667, 0.4541], ["C", 0.0, 0.1667, 0.4541], ["Si", 0.1667, 0.5, 0.4187], ["Si", 0.3333, 0.8333, 0.4187], ["Si", 0.1667, 1.0, 0.4187], ["Si", 0.3333, 0.3333, 0.4187], ["Si", 0.5, 0.6667, 0.4187], ["Si", 0.5, 0.1667, 0.4187], ["Si", 0.6667, 0.5, 0.4187], ["Si", 0.8333, 0.8333, 0.4187], ["Si", 0.6667, 1.0, 0.4187], ["Si", 0.8333, 0.3333, 0.4187], ["Si", 0.0, 0.6667, 0.4187], ["Si", 0.0, 0.1667, 0.4187], ["C", 0.1667, 0.6667, 0.4068], ["C", 0.3333, 0.0, 0.4068], ["C", 0.1667, 0.1667, 0.4068], ["C", 0.3333, 0.5, 0.4068], ["C", 0.5, 0.8333, 0.4068], ["C", 0.5, 0.3333, 0.4068], ["C", 0.6667, 0.6667, 0.4068], ["C", 0.8333, 0.0, 0.4068], ["C", 0.6667, 0.1667, 0.4068], ["C", 0.8333, 0.5, 0.4068], ["C", 0.0, 0.8333, 0.4068], ["C", 0.0, 0.3333, 0.4068], ["Si", 0.1667, 0.6667, 0.3715], ["Si", 0.3333, 0.0, 0.3715], ["Si", 0.1667, 0.1667, 0.3715], ["Si", 0.3333, 0.5, 0.3715], ["Si", 0.5, 0.8333, 0.3715], ["Si", 0.5, 0.3333, 0.3715], ["Si", 0.6667, 0.6667, 0.3715], ["Si", 0.8333, 0.0, 0.3715], ["Si", 0.6667, 0.1667, 0.3715], ["Si", 0.8333, 0.5, 0.3715], ["Si", 0.0, 0.8333, 0.3715], ["Si", 0.0, 0.3333, 0.3715], ["C", 1.0, 0.5, 0.3598], ["C", 0.1667, 0.8333, 0.3598], ["C", 0.0, 0.0, 0.3598], ["C", 0.1667, 0.3333, 0.3598], ["C", 0.3333, 0.6667, 0.3598], ["C", 0.3333, 0.1667, 0.3598], ["C", 0.5, 0.5, 0.3598], ["C", 0.6667, 0.8333, 0.3598], ["C", 0.5, 1.0, 0.3598], ["C", 0.6667, 0.3333, 0.3598], ["C", 0.8333, 0.6667, 0.3598], ["C", 0.8333, 0.1667, 0.3598], ["Si", 1.0, 0.5, 0.3244], ["Si", 0.1667, 0.8333, 0.3244], ["Si", 0.0, 0.0, 0.3244], ["Si", 0.1667, 0.3333, 0.3244], ["Si", 0.3333, 0.6667, 0.3244], ["Si", 0.3333, 0.1667, 0.3244], ["Si", 0.5, 0.5, 0.3244], ["Si", 0.6667, 0.8333, 0.3244], ["Si", 0.5, 1.0, 0.3244], ["Si", 0.6667, 0.3333, 0.3244], ["Si", 0.8333, 0.6667, 0.3244], ["Si", 0.8333, 0.1667, 0.3244], ["C", 0.1667, 0.6667, 0.3126], ["C", 0.3333, 0.0, 0.3126], ["C", 0.1667, 0.1667, 0.3126], ["C", 0.3333, 0.5, 0.3126], ["C", 0.5, 0.8333, 0.3126], ["C", 0.5, 0.3333, 0.3126], ["C", 0.6667, 0.6667, 0.3126], ["C", 0.8333, 0.0, 0.3126], ["C", 0.6667, 0.1667, 0.3126], ["C", 0.8333, 0.5, 0.3126], ["C", 0.0, 0.8333, 0.3126], ["C", 0.0, 0.3333, 0.3126], ["H", 0.1667, 0.6667, 0.2926], ["H", 0.3333, 0.0, 0.2926], ["H", 0.1667, 0.1667, 0.2926], ["H", 0.3333, 0.5, 0.2926], ["H", 0.5, 0.8333, 0.2926], ["H", 0.5, 0.3333, 0.2926], ["H", 0.6667, 0.6667, 0.2926], ["H", 0.8333, 0.0, 0.2926], ["H", 0.6667, 0.1667, 0.2926], ["H", 0.8333, 0.5, 0.2926], ["H", 0.0, 0.8333, 0.2926], ["H", 0.0, 0.3333, 0.2926], ["Si", 0.9964, 0.5012, 0.9979], ["Si", 0.1702, 0.8343, 0.0077], ["Si", 0.001, 0.0035, 0.0066], ["Si", 0.1739, 0.3361, 0.9989], ["Si", 0.3335, 0.6671, 0.9977], ["Si", 0.3238, 0.1532, 0.9994], ["Si", 0.5053, 0.5033, 0.9982], ["Si", 0.6676, 0.836, 0.9976], ["Si", 0.5013, 0.9972, 0.999], ["Si", 0.661, 0.3267, 0.9975], ["Si", 0.8346, 0.6701, 0.9981], ["Si", 0.8438, 0.1746, 0.9984], ["C", 0.1652, 0.6649, 0.0113], ["C", 0.337, 0.9988, 0.0132], ["C", 0.1676, 0.1677, 0.0127], ["C", 0.3373, 0.5032, 0.0109], ["C", 0.4999, 0.8318, 0.011], ["C", 0.4941, 0.3273, 0.01], ["C", 0.6705, 0.6709, 0.0109], ["C", 0.8338, 0.0021, 0.0114], ["C", 0.6697, 0.1656, 0.0106], ["C", 0.8294, 0.4991, 0.0103], ["C", 0.0022, 0.8354, 0.0121], ["C", 0.0066, 0.3397, 0.0111], ["Si", 0.1667, 0.6651, 0.0475], ["Si", 0.3355, 0.0008, 0.0482], ["Si", 0.1675, 0.1682, 0.0479], ["Si", 0.3347, 0.5013, 0.0463], ["Si", 0.5001, 0.8323, 0.0463], ["Si", 0.4993, 0.3327, 0.046], ["Si", 0.6663, 0.6666, 0.0463], ["Si", 0.8324, 0.0005, 0.0474], ["Si", 0.6677, 0.167, 0.0462], ["Si", 0.8313, 0.4986, 0.046], ["Si", 0.9993, 0.8329, 0.0484], ["Si", 0.0008, 0.335, 0.0464], ["C", 0.1667, 0.5, 0.0588], ["C", 0.3333, 0.8333, 0.0588], ["C", 0.1667, 1.0, 0.0588], ["C", 0.3333, 0.3333, 0.0588], ["C", 0.5, 0.6667, 0.0588], ["C", 0.5, 0.1667, 0.0588], ["C", 0.6667, 0.5, 0.0588], ["C", 0.8333, 0.8333, 0.0588], ["C", 0.6667, 1.0, 0.0588], ["C", 0.8333, 0.3333, 0.0588], ["C", 0.0, 0.6667, 0.0588], ["C", 0.0, 0.1667, 0.0588], ["Si", 0.1667, 0.5, 0.0942], ["Si", 0.3333, 0.8333, 0.0942], ["Si", 0.1667, 1.0, 0.0942], ["Si", 0.3333, 0.3333, 0.0942], ["Si", 0.5, 0.6667, 0.0942], ["Si", 0.5, 0.1667, 0.0942], ["Si", 0.6667, 0.5, 0.0942], ["Si", 0.8333, 0.8333, 0.0942], ["Si", 0.6667, 1.0, 0.0942], ["Si", 0.8333, 0.3333, 0.0942], ["Si", 0.0, 0.6667, 0.0942], ["Si", 0.0, 0.1667, 0.0942], ["C", 0.1667, 0.6667, 0.1061], ["C", 0.3333, 0.0, 0.1061], ["C", 0.1667, 0.1667, 0.1061], ["C", 0.3333, 0.5, 0.1061], ["C", 0.5, 0.8333, 0.1061], ["C", 0.5, 0.3333, 0.1061], ["C", 0.6667, 0.6667, 0.1061], ["C", 0.8333, 0.0, 0.1061], ["C", 0.6667, 0.1667, 0.1061], ["C", 0.8333, 0.5, 0.1061], ["C", 0.0, 0.8333, 0.1061], ["C", 0.0, 0.3333, 0.1061], ["Si", 0.1667, 0.6667, 0.1414], ["Si", 0.3333, 0.0, 0.1414], ["Si", 0.1667, 0.1667, 0.1414], ["Si", 0.3333, 0.5, 0.1414], ["Si", 0.5, 0.8333, 0.1414], ["Si", 0.5, 0.3333, 0.1414], ["Si", 0.6667, 0.6667, 0.1414], ["Si", 0.8333, 0.0, 0.1414], ["Si", 0.6667, 0.1667, 0.1414], ["Si", 0.8333, 0.5, 0.1414], ["Si", 0.0, 0.8333, 0.1414], ["Si", 0.0, 0.3333, 0.1414], ["C", 1.0, 0.5, 0.1531], ["C", 0.1667, 0.8333, 0.1531], ["C", 0.0, 0.0, 0.1531], ["C", 0.1667, 0.3333, 0.1531], ["C", 0.3333, 0.6667, 0.1531], ["C", 0.3333, 0.1667, 0.1531], ["C", 0.5, 0.5, 0.1531], ["C", 0.6667, 0.8333, 0.1531], ["C", 0.5, 1.0, 0.1531], ["C", 0.6667, 0.3333, 0.1531], ["C", 0.8333, 0.6667, 0.1531], ["C", 0.8333, 0.1667, 0.1531], ["Si", 1.0, 0.5, 0.1885], ["Si", 0.1667, 0.8333, 0.1885], ["Si", 0.0, 0.0, 0.1885], ["Si", 0.1667, 0.3333, 0.1885], ["Si", 0.3333, 0.6667, 0.1885], ["Si", 0.3333, 0.1667, 0.1885], ["Si", 0.5, 0.5, 0.1885], ["Si", 0.6667, 0.8333, 0.1885], ["Si", 0.5, 1.0, 0.1885], ["Si", 0.6667, 0.3333, 0.1885], ["Si", 0.8333, 0.6667, 0.1885], ["Si", 0.8333, 0.1667, 0.1885], ["C", 0.1667, 0.6667, 0.2003], ["C", 0.3333, 0.0, 0.2003], ["C", 0.1667, 0.1667, 0.2003], ["C", 0.3333, 0.5, 0.2003], ["C", 0.5, 0.8333, 0.2003], ["C", 0.5, 0.3333, 0.2003], ["C", 0.6667, 0.6667, 0.2003], ["C", 0.8333, 0.0, 0.2003], ["C", 0.6667, 0.1667, 0.2003], ["C", 0.8333, 0.5, 0.2003], ["C", 0.0, 0.8333, 0.2003], ["C", 0.0, 0.3333, 0.2003], ["H", 0.1667, 0.6667, 0.2203], ["H", 0.3333, 0.0, 0.2203], ["H", 0.1667, 0.1667, 0.2203], ["H", 0.3333, 0.5, 0.2203], ["H", 0.5, 0.8333, 0.2203], ["H", 0.5, 0.3333, 0.2203], ["H", 0.6667, 0.6667, 0.2203], ["H", 0.8333, 0.0, 0.2203], ["H", 0.6667, 0.1667, 0.2203], ["H", 0.8333, 0.5, 0.2203], ["H", 0.0, 0.8333, 0.2203], ["H", 0.0, 0.3333, 0.2203], ["Ba", 0.2738, 0.2556, 0.8753], ["O", 0.6173, 0.8741, 0.7247], ["O", 0.8337, 0.9378, 0.6068], ["O", 0.7177, 0.2285, 0.8294], ["Ba", 0.3611, 0.6605, 0.8699], ["Ba", 0.2584, 0.3302, 0.8095], ["Ba", 0.4973, 0.6854, 0.9368], ["O", 0.2201, 0.2374, 0.6048], ["O", 0.65, 0.3143, 0.9671], ["Ba", 0.6088, 0.0319, 0.6439], ["O", 0.3209, 0.452, 0.906], ["Ba", 0.447, 0.1438, 0.5807], ["O", 0.4368, 0.4837, 0.5415], ["O", 0.4784, 0.4761, 0.7292], ["O", 0.4399, 0.8571, 0.9077], ["O", 0.9484, 0.5102, 0.7956], ["Ba", 0.1133, 0.0273, 0.7479], ["Ba", 0.2436, 0.7014, 0.6275], ["O", 0.2795, 0.5227, 0.6961], ["Ba", 0.706, 0.0251, 0.5776], ["O", 0.2006, 0.6842, 0.7517], ["O", 0.5065, 0.487, 0.6159], ["O", 0.3717, 0.5597, 0.7868], ["O", 0.6361, 0.815, 0.5449], ["Al", 0.371, 0.5487, 0.6662], ["Ba", 0.2233, 0.6665, 0.8026], ["O", 0.8579, 0.179, 0.6687], ["O", 0.4165, 0.8992, 0.5996], ["Ba", 0.9933, 0.448, 0.6827], ["Ba", 0.9194, 0.3408, 0.8607], ["Ba", 0.3356, 0.7336, 0.5618], ["O", 0.0591, 0.5071, 0.5432], ["O", 0.5219, 0.5147, 0.9682], ["O", 0.8693, 0.1847, 0.9688], ["O", 0.1409, 0.7518, 0.6691], ["O", 0.858, 0.2017, 0.5442], ["Ba", 0.3633, 0.8157, 0.7132], ["Ba", 0.7255, 0.7068, 0.6994], ["O", 0.5006, 0.0007, 0.5442], ["Ba", 0.2714, 0.8922, 0.9404], ["O", 0.8411, 0.6679, 0.5465], ["Ba", 0.1629, 0.2942, 0.5614], ["Ba", 0.2421, 0.0388, 0.6827], ["O", 0.3127, 0.1711, 0.5439], ["O", 0.8637, 0.7002, 0.9688], ["Ba", 0.6964, 0.4445, 0.8135], ["Ba", 0.5956, 0.7034, 0.7585], ["O", 0.4813, 0.7306, 0.6578], ["Ba", 0.3838, 0.2956, 0.9411], ["Al", 0.3521, 0.4037, 0.7045], ["O", 0.3319, 0.0343, 0.7268], ["Ba", 0.9408, 0.5911, 0.75], ["O", 0.9654, 0.6974, 0.6229], ["Ba", 0.4638, 0.0798, 0.8127], ["Ba", 0.6147, 0.3687, 0.6457], ["Ba", 0.079, 0.3895, 0.9367], ["Ba", 0.8036, 0.5087, 0.9395], ["Al", 0.3177, 0.423, 0.6142], ["O", 0.0668, 0.2092, 0.7739], ["Ba", 0.6143, 0.6029, 0.5724], ["O", 0.6143, 0.2867, 0.777], ["O", 0.9955, 0.0164, 0.5446], ["O", 0.8917, 0.3446, 0.7288], ["O", 0.3714, 0.8579, 0.8415], ["O", 0.4847, 0.1286, 0.6672], ["O", 0.6747, 0.8572, 0.968], ["O", 0.3161, 0.6665, 0.9677], ["Ba", 0.0226, 0.8777, 0.5796], ["O", 0.2421, 0.4478, 0.6429], ["O", 0.6549, 0.3408, 0.5459], ["Ba", 0.6826, 0.0864, 0.938], ["O", 0.2786, 0.0965, 0.971], ["O", 0.8715, 0.7898, 0.7389], ["O", 0.4243, 0.26, 0.836], ["O", 0.2837, 0.5257, 0.592], ["Ba", 0.4956, 0.0591, 0.8775], ["Ba", 0.5564, 0.2646, 0.7315], ["O", 0.1756, 0.4338, 0.845], ["O", 0.8293, 0.5719, 0.6714], ["O", 0.9459, 0.8747, 0.6641], ["O", 0.1708, 0.8316, 0.5448], ["O", 0.844, 0.3046, 0.9058], ["O", 0.6902, 0.2409, 0.6063], ["O", 0.3436, 0.1131, 0.9045], ["O", 0.1996, 0.2331, 0.7109], ["Al", 0.9761, 0.7265, 0.6562], ["O", 0.4803, 0.9914, 0.9693], ["Ba", 0.7056, 0.7366, 0.6347], ["Ba", 0.1919, 0.4393, 0.7471], ["Ba", 0.8459, 0.2472, 0.7845], ["O", 0.1915, 0.3213, 0.9694], ["Ba", 0.8626, 0.4364, 0.5765], ["Ba", 0.8537, 0.101, 0.7128], ["Ba", 0.0153, 0.1251, 0.6393], ["O", 0.9981, 0.5137, 0.9677], ["O", 0.4578, 0.4498, 0.6764]]}, "structure_after_r2scan": {"lattice_angstrom": [[9.228, 5.328, 0.0], [-9.228, 5.328, 0.0], [0.0, 0.0, 53.43]], "sites_fractional": [["Si", 0.0105, 0.5015, 0.5146], ["Si", 0.1689, 0.8381, 0.5148], ["Si", 0.9933, 0.9988, 0.5148], ["Si", 0.1621, 0.3314, 0.5035], ["Si", 0.3315, 0.6687, 0.5038], ["Si", 0.3327, 0.1667, 0.5146], ["Si", 0.4908, 0.4945, 0.5128], ["Si", 0.6615, 0.8265, 0.5151], ["Si", 0.5007, 0.0041, 0.5146], ["Si", 0.6641, 0.3351, 0.5159], ["Si", 0.8365, 0.666, 0.5159], ["Si", 0.8325, 0.1691, 0.515], ["C", 0.1656, 0.6702, 0.5005], ["C", 0.3339, 0.0019, 0.5018], ["C", 0.1642, 0.1649, 0.5012], ["C", 0.3299, 0.5003, 0.4987], ["C", 0.5007, 0.8348, 0.5012], ["C", 0.498, 0.3327, 0.5017], ["C", 0.6649, 0.6623, 0.5027], ["C", 0.8274, 0.9981, 0.5026], ["C", 0.6667, 0.1696, 0.5025], ["C", 0.8378, 0.4998, 0.5035], ["C", 0.9999, 0.8349, 0.5026], ["C", 0.9968, 0.3326, 0.5003], ["Si", 0.1651, 0.6679, 0.4651], ["Si", 0.334, 0.0011, 0.4666], ["Si", 0.1658, 0.1646, 0.4653], ["Si", 0.3338, 0.5001, 0.4634], ["Si", 0.5012, 0.8352, 0.4653], ["Si", 0.501, 0.3329, 0.4665], ["Si", 0.6678, 0.6657, 0.4669], ["Si", 0.8315, 0.9986, 0.4669], ["Si", 0.6662, 0.1673, 0.4669], ["Si", 0.8339, 0.4998, 0.4673], ["Si", 0.9994, 0.8334, 0.467], ["Si", 0.9973, 0.3324, 0.4649], ["C", 0.1667, 0.5, 0.4541], ["C", 0.3333, 0.8333, 0.4541], ["C", 0.1667, 1.0, 0.4541], ["C", 0.3333, 0.3333, 0.4541], ["C", 0.5, 0.6667, 0.4541], ["C", 0.5, 0.1667, 0.4541], ["C", 0.6667, 0.5, 0.4541], ["C", 0.8333, 0.8333, 0.4541], ["C", 0.6667, 1.0, 0.4541], ["C", 0.8333, 0.3333, 0.4541], ["C", 0.0, 0.6667, 0.4541], ["C", 0.0, 0.1667, 0.4541], ["Si", 0.1667, 0.5, 0.4187], ["Si", 0.3333, 0.8333, 0.4187], ["Si", 0.1667, 1.0, 0.4187], ["Si", 0.3333, 0.3333, 0.4187], ["Si", 0.5, 0.6667, 0.4187], ["Si", 0.5, 0.1667, 0.4187], ["Si", 0.6667, 0.5, 0.4187], ["Si", 0.8333, 0.8333, 0.4187], ["Si", 0.6667, 1.0, 0.4187], ["Si", 0.8333, 0.3333, 0.4187], ["Si", 0.0, 0.6667, 0.4187], ["Si", 0.0, 0.1667, 0.4187], ["C", 0.1667, 0.6667, 0.4068], ["C", 0.3333, 0.0, 0.4068], ["C", 0.1667, 0.1667, 0.4068], ["C", 0.3333, 0.5, 0.4068], ["C", 0.5, 0.8333, 0.4068], ["C", 0.5, 0.3333, 0.4068], ["C", 0.6667, 0.6667, 0.4068], ["C", 0.8333, 0.0, 0.4068], ["C", 0.6667, 0.1667, 0.4068], ["C", 0.8333, 0.5, 0.4068], ["C", 0.0, 0.8333, 0.4068], ["C", 0.0, 0.3333, 0.4068], ["Si", 0.1667, 0.6667, 0.3715], ["Si", 0.3333, 0.0, 0.3715], ["Si", 0.1667, 0.1667, 0.3715], ["Si", 0.3333, 0.5, 0.3715], ["Si", 0.5, 0.8333, 0.3715], ["Si", 0.5, 0.3333, 0.3715], ["Si", 0.6667, 0.6667, 0.3715], ["Si", 0.8333, 0.0, 0.3715], ["Si", 0.6667, 0.1667, 0.3715], ["Si", 0.8333, 0.5, 0.3715], ["Si", 0.0, 0.8333, 0.3715], ["Si", 0.0, 0.3333, 0.3715], ["C", 1.0, 0.5, 0.3598], ["C", 0.1667, 0.8333, 0.3598], ["C", 0.0, 0.0, 0.3598], ["C", 0.1667, 0.3333, 0.3598], ["C", 0.3333, 0.6667, 0.3598], ["C", 0.3333, 0.1667, 0.3598], ["C", 0.5, 0.5, 0.3598], ["C", 0.6667, 0.8333, 0.3598], ["C", 0.5, 1.0, 0.3598], ["C", 0.6667, 0.3333, 0.3598], ["C", 0.8333, 0.6667, 0.3598], ["C", 0.8333, 0.1667, 0.3598], ["Si", 1.0, 0.5, 0.3244], ["Si", 0.1667, 0.8333, 0.3244], ["Si", 0.0, 0.0, 0.3244], ["Si", 0.1667, 0.3333, 0.3244], ["Si", 0.3333, 0.6667, 0.3244], ["Si", 0.3333, 0.1667, 0.3244], ["Si", 0.5, 0.5, 0.3244], ["Si", 0.6667, 0.8333, 0.3244], ["Si", 0.5, 1.0, 0.3244], ["Si", 0.6667, 0.3333, 0.3244], ["Si", 0.8333, 0.6667, 0.3244], ["Si", 0.8333, 0.1667, 0.3244], ["C", 0.1667, 0.6667, 0.3126], ["C", 0.3333, 0.0, 0.3126], ["C", 0.1667, 0.1667, 0.3126], ["C", 0.3333, 0.5, 0.3126], ["C", 0.5, 0.8333, 0.3126], ["C", 0.5, 0.3333, 0.3126], ["C", 0.6667, 0.6667, 0.3126], ["C", 0.8333, 0.0, 0.3126], ["C", 0.6667, 0.1667, 0.3126], ["C", 0.8333, 0.5, 0.3126], ["C", 0.0, 0.8333, 0.3126], ["C", 0.0, 0.3333, 0.3126], ["H", 0.1667, 0.6667, 0.2926], ["H", 0.3333, 0.0, 0.2926], ["H", 0.1667, 0.1667, 0.2926], ["H", 0.3333, 0.5, 0.2926], ["H", 0.5, 0.8333, 0.2926], ["H", 0.5, 0.3333, 0.2926], ["H", 0.6667, 0.6667, 0.2926], ["H", 0.8333, 0.0, 0.2926], ["H", 0.6667, 0.1667, 0.2926], ["H", 0.8333, 0.5, 0.2926], ["H", 0.0, 0.8333, 0.2926], ["H", 0.0, 0.3333, 0.2926], ["Si", 0.9976, 0.5004, 0.998], ["Si", 0.1695, 0.8338, 0.0076], ["Si", 0.0009, 0.0022, 0.0064], ["Si", 0.1738, 0.3335, 0.9992], ["Si", 0.3343, 0.6655, 0.998], ["Si", 0.3201, 0.1489, 0.9998], ["Si", 0.504, 0.5008, 0.9985], ["Si", 0.6674, 0.8353, 0.9979], ["Si", 0.5005, 0.9962, 0.9993], ["Si", 0.6614, 0.326, 0.9976], ["Si", 0.8341, 0.6688, 0.998], ["Si", 0.8425, 0.1727, 0.9983], ["C", 0.1656, 0.6646, 0.0112], ["C", 0.337, 0.9974, 0.0135], ["C", 0.1665, 0.166, 0.0131], ["C", 0.3371, 0.5016, 0.0111], ["C", 0.4999, 0.831, 0.0112], ["C", 0.4936, 0.3254, 0.0099], ["C", 0.6698, 0.6694, 0.0109], ["C", 0.8339, 0.0013, 0.0113], ["C", 0.6694, 0.1648, 0.0105], ["C", 0.8299, 0.4981, 0.0101], ["C", 0.0009, 0.8338, 0.0122], ["C", 0.0062, 0.338, 0.0108], ["Si", 0.1669, 0.6655, 0.0474], ["Si", 0.3354, 0.0002, 0.0483], ["Si", 0.167, 0.1678, 0.048], ["Si", 0.3346, 0.501, 0.0463], ["Si", 0.5001, 0.832, 0.0463], ["Si", 0.4987, 0.3317, 0.0459], ["Si", 0.6663, 0.6663, 0.0462], ["Si", 0.8327, 0.0004, 0.0473], ["Si", 0.6677, 0.1667, 0.0461], ["Si", 0.8311, 0.4983, 0.0459], ["Si", 0.999, 0.8326, 0.0485], ["Si", 0.0007, 0.3346, 0.0463], ["C", 0.1667, 0.5, 0.0588], ["C", 0.3333, 0.8333, 0.0588], ["C", 0.1667, 1.0, 0.0588], ["C", 0.3333, 0.3333, 0.0588], ["C", 0.5, 0.6667, 0.0588], ["C", 0.5, 0.1667, 0.0588], ["C", 0.6667, 0.5, 0.0588], ["C", 0.8333, 0.8333, 0.0588], ["C", 0.6667, 1.0, 0.0588], ["C", 0.8333, 0.3333, 0.0588], ["C", 0.0, 0.6667, 0.0588], ["C", 0.0, 0.1667, 0.0588], ["Si", 0.1667, 0.5, 0.0942], ["Si", 0.3333, 0.8333, 0.0942], ["Si", 0.1667, 1.0, 0.0942], ["Si", 0.3333, 0.3333, 0.0942], ["Si", 0.5, 0.6667, 0.0942], ["Si", 0.5, 0.1667, 0.0942], ["Si", 0.6667, 0.5, 0.0942], ["Si", 0.8333, 0.8333, 0.0942], ["Si", 0.6667, 1.0, 0.0942], ["Si", 0.8333, 0.3333, 0.0942], ["Si", 0.0, 0.6667, 0.0942], ["Si", 0.0, 0.1667, 0.0942], ["C", 0.1667, 0.6667, 0.1061], ["C", 0.3333, 0.0, 0.1061], ["C", 0.1667, 0.1667, 0.1061], ["C", 0.3333, 0.5, 0.1061], ["C", 0.5, 0.8333, 0.1061], ["C", 0.5, 0.3333, 0.1061], ["C", 0.6667, 0.6667, 0.1061], ["C", 0.8333, 0.0, 0.1061], ["C", 0.6667, 0.1667, 0.1061], ["C", 0.8333, 0.5, 0.1061], ["C", 0.0, 0.8333, 0.1061], ["C", 0.0, 0.3333, 0.1061], ["Si", 0.1667, 0.6667, 0.1414], ["Si", 0.3333, 0.0, 0.1414], ["Si", 0.1667, 0.1667, 0.1414], ["Si", 0.3333, 0.5, 0.1414], ["Si", 0.5, 0.8333, 0.1414], ["Si", 0.5, 0.3333, 0.1414], ["Si", 0.6667, 0.6667, 0.1414], ["Si", 0.8333, 0.0, 0.1414], ["Si", 0.6667, 0.1667, 0.1414], ["Si", 0.8333, 0.5, 0.1414], ["Si", 0.0, 0.8333, 0.1414], ["Si", 0.0, 0.3333, 0.1414], ["C", 1.0, 0.5, 0.1531], ["C", 0.1667, 0.8333, 0.1531], ["C", 0.0, 0.0, 0.1531], ["C", 0.1667, 0.3333, 0.1531], ["C", 0.3333, 0.6667, 0.1531], ["C", 0.3333, 0.1667, 0.1531], ["C", 0.5, 0.5, 0.1531], ["C", 0.6667, 0.8333, 0.1531], ["C", 0.5, 1.0, 0.1531], ["C", 0.6667, 0.3333, 0.1531], ["C", 0.8333, 0.6667, 0.1531], ["C", 0.8333, 0.1667, 0.1531], ["Si", 1.0, 0.5, 0.1885], ["Si", 0.1667, 0.8333, 0.1885], ["Si", 0.0, 0.0, 0.1885], ["Si", 0.1667, 0.3333, 0.1885], ["Si", 0.3333, 0.6667, 0.1885], ["Si", 0.3333, 0.1667, 0.1885], ["Si", 0.5, 0.5, 0.1885], ["Si", 0.6667, 0.8333, 0.1885], ["Si", 0.5, 1.0, 0.1885], ["Si", 0.6667, 0.3333, 0.1885], ["Si", 0.8333, 0.6667, 0.1885], ["Si", 0.8333, 0.1667, 0.1885], ["C", 0.1667, 0.6667, 0.2003], ["C", 0.3333, 0.0, 0.2003], ["C", 0.1667, 0.1667, 0.2003], ["C", 0.3333, 0.5, 0.2003], ["C", 0.5, 0.8333, 0.2003], ["C", 0.5, 0.3333, 0.2003], ["C", 0.6667, 0.6667, 0.2003], ["C", 0.8333, 0.0, 0.2003], ["C", 0.6667, 0.1667, 0.2003], ["C", 0.8333, 0.5, 0.2003], ["C", 0.0, 0.8333, 0.2003], ["C", 0.0, 0.3333, 0.2003], ["H", 0.1667, 0.6667, 0.2203], ["H", 0.3333, 0.0, 0.2203], ["H", 0.1667, 0.1667, 0.2203], ["H", 0.3333, 0.5, 0.2203], ["H", 0.5, 0.8333, 0.2203], ["H", 0.5, 0.3333, 0.2203], ["H", 0.6667, 0.6667, 0.2203], ["H", 0.8333, 0.0, 0.2203], ["H", 0.6667, 0.1667, 0.2203], ["H", 0.8333, 0.5, 0.2203], ["H", 0.0, 0.8333, 0.2203], ["H", 0.0, 0.3333, 0.2203], ["Ba", 0.2598, 0.21, 0.8777], ["O", 0.6189, 0.8298, 0.7315], ["O", 0.8421, 0.9165, 0.6084], ["O", 0.6772, 0.137, 0.8321], ["Ba", 0.3314, 0.6033, 0.8732], ["Ba", 0.2295, 0.2443, 0.8121], ["Ba", 0.5059, 0.6794, 0.938], ["O", 0.2278, 0.2115, 0.6041], ["O", 0.6525, 0.3136, 0.967], ["Ba", 0.6151, 0.9951, 0.6443], ["O", 0.3301, 0.4214, 0.9062], ["Ba", 0.45, 0.13, 0.5807], ["O", 0.4331, 0.4803, 0.5411], ["O", 0.4897, 0.432, 0.7302], ["O", 0.4087, 0.8069, 0.907], ["O", 0.924, 0.4208, 0.8024], ["Ba", 0.1, 0.9576, 0.7472], ["Ba", 0.2494, 0.6649, 0.6279], ["O", 0.2903, 0.4773, 0.697], ["Ba", 0.7175, 0.0117, 0.5778], ["O", 0.1917, 0.6043, 0.7569], ["O", 0.5206, 0.451, 0.6156], ["O", 0.3697, 0.4749, 0.7904], ["O", 0.6338, 0.8067, 0.545], ["Al", 0.3863, 0.5159, 0.667], ["Ba", 0.2083, 0.5766, 0.8059], ["O", 0.867, 0.1382, 0.669], ["O", 0.4182, 0.8758, 0.6007], ["Ba", 0.0017, 0.4027, 0.6847], ["Ba", 0.9005, 0.3047, 0.8586], ["Ba", 0.3415, 0.7248, 0.5621], ["O", 0.0597, 0.5049, 0.5434], ["O", 0.5197, 0.5086, 0.9684], ["O", 0.8655, 0.1837, 0.9684], ["O", 0.1486, 0.7041, 0.6705], ["O", 0.8568, 0.1982, 0.5447], ["Ba", 0.3592, 0.7492, 0.7179], ["Ba", 0.7316, 0.6456, 0.7012], ["O", 0.5036, 0.9942, 0.5445], ["Ba", 0.2623, 0.8676, 0.942], ["O", 0.8418, 0.6674, 0.5464], ["Ba", 0.1686, 0.2854, 0.5618], ["Ba", 0.2516, 0.986, 0.6835], ["O", 0.3141, 0.1649, 0.5443], ["O", 0.8638, 0.6984, 0.9686], ["Ba", 0.6596, 0.3534, 0.8143], ["Ba", 0.6, 0.6436, 0.7616], ["O", 0.4976, 0.6983, 0.6592], ["Ba", 0.3935, 0.281, 0.9424], ["Al", 0.3692, 0.3637, 0.7046], ["O", 0.3186, 0.96, 0.7289], ["Ba", 0.9304, 0.5143, 0.755], ["O", 0.9675, 0.652, 0.6249], ["Ba", 0.4314, 0.9917, 0.8105], ["Ba", 0.6291, 0.3331, 0.6462], ["Ba", 0.0866, 0.3881, 0.9376], ["Ba", 0.811, 0.5064, 0.9392], ["Al", 0.3332, 0.3953, 0.6143], ["O", 0.0522, 0.133, 0.7749], ["Ba", 0.6113, 0.5859, 0.5724], ["O", 0.6002, 0.2067, 0.7772], ["O", 0.9948, 0.0133, 0.5448], ["O", 0.8944, 0.2821, 0.7322], ["O", 0.3356, 0.7831, 0.8405], ["O", 0.5065, 0.0982, 0.6716], ["O", 0.6742, 0.8586, 0.9682], ["O", 0.3195, 0.6635, 0.9679], ["Ba", 0.0289, 0.8712, 0.5777], ["O", 0.2586, 0.4153, 0.6436], ["O", 0.6532, 0.3405, 0.5462], ["Ba", 0.6781, 0.0907, 0.9384], ["O", 0.2669, 0.084, 0.9718], ["O", 0.8633, 0.7116, 0.7434], ["O", 0.3894, 0.1664, 0.8375], ["O", 0.3086, 0.5094, 0.593], ["Ba", 0.4606, 0.0025, 0.8746], ["Ba", 0.5404, 0.1974, 0.731], ["O", 0.1516, 0.3578, 0.8483], ["O", 0.8401, 0.5237, 0.6738], ["O", 0.9527, 0.8276, 0.6665], ["O", 0.1769, 0.8273, 0.5447], ["O", 0.8572, 0.3156, 0.9061], ["O", 0.6949, 0.2142, 0.606], ["O", 0.3383, 0.0776, 0.907], ["O", 0.2284, 0.1875, 0.7114], ["Al", 0.9824, 0.6796, 0.6581], ["O", 0.479, 0.9911, 0.9694], ["Ba", 0.7223, 0.7047, 0.6352], ["Ba", 0.1947, 0.3665, 0.7489], ["Ba", 0.823, 0.165, 0.7845], ["O", 0.1934, 0.3161, 0.9698], ["Ba", 0.8613, 0.4223, 0.5766], ["Ba", 0.8395, 0.0442, 0.7131], ["Ba", 0.0315, 0.0918, 0.6408], ["O", 0.0026, 0.5149, 0.9677], ["O", 0.4798, 0.423, 0.6771]]}, "definitions": "The barrier for holes is the channel's valence edge less the insulator's, and that for electrons is the insulator's conduction edge less the channel's. By our own rule, the glass's valence edge passes over one filled level for every 20 anions, which in oxides usually puts it 0.2 to 0.7 eV under the highest, and with nitrogen can put it further. Its conduction edge passes over up to as many empty levels that are spread over fewer than ten atoms.", "run_times": ["r²SCAN and HSE06 on the channel's crystal (8 atoms): 8 s on 16 vCPUs (Intel Xeon).", "melt, quench and vibrations of the glass with PET-MAD, 6 runs (90 atoms): 2,175 to 2,946 s each on 4 vCPUs (AMD EPYC).", "r²SCAN relaxation of the glass in the DFT code, 6 runs (90 atoms): 245 to 1,020 s each on 16 vCPUs (AMD EPYC, Intel Xeon).", "levels of the glass in the DFT code, once with HSE06 and twice with dielectric-dependent PBE0, 6 runs (90 atoms): 290 to 783 s each on 16 vCPUs (AMD EPYC, Intel Xeon).", "melt and quench of the insulator on the channel with PET-MAD, 10 runs (264 atoms): 1,151 to 4,107 s each on 16 vCPUs (AMD EPYC).", "r²SCAN relaxation of the stack in the DFT code, 10 runs (360 atoms): 385 to 1,014 s each on 16 vCPUs (AMD EPYC, Intel Xeon)."]}